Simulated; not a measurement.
{"formula": "Ba2ZnGe2O7", "space_group": "P-42_1m", "property": "point defect", "of": {"defect": "Sb on Ge's site"}, "method": {"name": "HSE06 supercell at one k-point, with the atoms held where r²SCAN left them after a search in PBEsol, and corrected for its size", "program": "VASP 6.6.1, with our DFT code for the band gap and the permittivities, and pydefect 0.10.1 for the correction", "known_error": "Twenty donors' levels were 0.13 eV from measured ones on average, but the eight deeper than 0.1 eV were 0.3 off and the worst 1.2."}, "notes": ["Charges from +1 to −1 were calculated, in a supercell of 48 atoms whose images lie 10.1 Å apart. There, at one mean-value k-point, away from Γ, VASP relaxed eleven defect structures with PBEsol, and then, with r²SCAN, the best at each charge that the defect held. A relaxation stops, often at its first step in the second functional, once it is predicted to gain under 4 meV more in the first or 8 meV in the second, and that gain is counted. One that runs out of steps may have up to 50 meV left. The size correction (after Kumagai and Oba) uses a static permittivity of 7.9 to 9.5 by axis.", "Only the nearest neighbours are listed, so longer bonds may be left out.", "The remaining notes are on the crystal's structure and ground state.", "The gap in r²SCAN is typically 20 to 30% too narrow, by our tests."], "caution": "Some of these results are doubtful; see the notes after them.", "values": {"host_band_gap_eV": 5.04, "stable_charges": [1, 0, -1], "transition_levels": [{"charges": "+1/0", "above_valence_band_eV": 3.23, "below_conduction_band_eV": 1.81}, {"charges": "0/-1", "above_valence_band_eV": 3.62, "below_conduction_band_eV": 1.41}]}, "structure": {"cell": {"a": 8.364, "c": 5.574}, "sites": [["Ba", "4e", 0.1652, 0.6652, 0.4924], ["Zn", "2a", 0, 0, 0], ["Ge", "4e", 0.3587, 0.8587, 0.0387], ["O", "2c", 0, 0.5, 0.8421], ["O", "4e", 0.3614, 0.8614, 0.7295], ["O", "8f", 0.0798, 0.183, 0.8134]], "relaxed_in": "r²SCAN", "starting_structure": "a calculated one from the Materials Project"}, "ground_state": {"method": "r²SCAN", "program": "our DFT code", "energy_above_hull_meV_per_atom": 0, "magnetic_order": "none"}, "notes_on_the_results": {"notes": ["VASP then ran HSE06 on three of the defect's structures and on the perfect cell, with the atoms held. Those are the states that were stable in r²SCAN or might become so, and the hybrid hasn't tested any other charge. The valence-band top is the perfect cell's highest level, moved by r²SCAN's step from its k-point to the true top, and the gap of 5.0 eV is HSE06's by our DFT code.", "As the Fermi level rises through the gap, the defect's charge goes from +1 to 0, then −1. (+1/0) lies 3.23 eV above the valence-band top and 1.81 eV below the conduction-band bottom. (0/−1) lies 3.62 eV above the valence-band top and 1.41 eV below the conduction-band bottom.", "Counting from the valence-band top, the study from r²SCAN's energies, in the same gap, has (+1/0) at 3.02 eV; (0/−1) at 3.54 eV.", "At a charge of +1, it has 4 O at 1.86 to 1.90 Å, where Ge had 4 O at 1.72 to 1.80 Å. At a charge of 0, with one unpaired electron and 93% of the atoms' spin on three O and one Sb, it has 4 O at 1.95 to 1.99 Å, where Ge had 4 O at 1.72 to 1.80 Å, and lies 0.3 Å off the site. At a charge of −1, it has 4 O at 2.01 to 2.08 Å, where Ge had 4 O at 1.72 to 1.80 Å, and lies 0.5 Å off the site.", "HSE06 often makes so wide a gap too narrow, by a few tenths of an eV or, in the widest, by over 2 eV, so levels may lie further from one edge or both than is given, and one just inside the true gap may be missed."]}, "run_times": {"this_property": ["Our DFT code, r²SCAN single point (24 atoms, 24 k-points): 20 s on 4 vCPUs (AMD EPYC).", "Our DFT code, HSE06 single point (24 atoms, 16 k-points): 74 s on 16 vCPUs (AMD EPYC).", "Our DFT code, r²SCAN single point with band energies (24 atoms, 54 k-points, bands at 4 k-points): 30 s on 4 vCPUs (AMD EPYC).", "Our DFT code, r²SCAN DFPT Γ-point phonons, permittivity and Born charges with their ground state (24 atoms, 24 k-points, further k-points of its own for the field's response): 79 s on 16 vCPUs (AMD EPYC).", "pydefect, finite-size charge corrections, 12 runs: 2 to 3 s each on 4 vCPUs (AMD EPYC), summing to 29 s.", "Its runs, timed or not, include those on the perfect crystal, and the semilocal search for the defect's structures."]}}